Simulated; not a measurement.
{"formula": "Sr6Si2NF", "space_group": "Fm-3m", "property": "Seebeck coefficient against doping and temperature", "of": {"carriers": "electrons"}, "method": {"name": "Boltzmann equation at a constant relaxation time, on HSE06's bands with spin–orbit coupling, as our own script fitted them to its levels and r²SCAN's", "program": "The DFT code and BoltzTraP2 26.3.1", "known_error": "In our tests on 16 doped crystals with gaps under 1 eV in r²SCAN, it missed 66 measured coefficients by 20 μV/K in the median, and nine in ten by under 70."}, "notes": ["BoltzTraP2 interpolated the bands from 87 k-points that symmetry leaves distinct, and misses further points near the edges by about 3 meV.", "Each mass is that of one parabolic band with as many electrons and the same conductivity or Seebeck coefficient. Those are of the electrons alone, and count the undoped crystal's own among them.", "While one sign of carrier conducts, the coefficient depends on how the relaxation time changes with energy, and not on its length. The second set of values has scattering in proportion to the density of states, which in doped crystals missed measurements by more, nearly always falling short, and sometimes had the wrong sign.", "Doping only moves the Fermi level in the static crystal's bands, which is crude at 10²¹ per cm³. Phonon drag and polarons are left out, and whether the crystal can be so doped or so heated isn't calculated."], "caution": "Some of these results are doubtful; see the notes after them.", "structure": {"cell": {"a": 10.157}, "sites": [["Sr", "24e", 0.2434, 0, 0], ["Si", "8c", 0.25, 0.25, 0.25], ["N", "4a", 0, 0, 0], ["F", "4b", 0.5, 0.5, 0.5]], "relaxed_in": "r²SCAN+rVV10", "starting_structure": "a calculated one from the Alexandria database"}, "values": {"net_doping_per_cm3": [1e+18, 1e+19, 1e+20, 1e+21], "seebeck_coefficient_microvolt_per_K": {"300 K": [-326, -151, -53, null], "600 K": [-296, -244, -102, null], "900 K": [8, -233, -146, null]}, "seebeck_coefficient_with_scattering_by_density_of_states_microvolt_per_K": {"300 K": [-258, -90, -14, null], "600 K": [-269, -168, -37, null], "900 K": [-47, -176, -67, null]}, "conductivity_over_relaxation_time_1e18_per_ohm_m_s": {"300 K": [0.2, 1.8, 11, null], "600 K": [0.19, 1.4, 10, null], "900 K": [0.77, 1.3, 9.3, null]}, "undoped_seebeck_coefficient_microvolt_per_K": {"300 K": 20, "600 K": 67, "900 K": 66}, "undoped_seebeck_coefficient_with_scattering_by_density_of_states_microvolt_per_K": {"300 K": -116, "600 K": -30, "900 K": -6}, "undoped_conductivity_over_relaxation_time_1e18_per_ohm_m_s": {"300 K": 0.0011, "600 K": 0.12, "900 K": 0.78}, "undoped_carriers_of_each_sign_per_cm3": {"300 K": 2500000000000000.0, "600 K": 3.8e+17, "900 K": 2.9e+18}, "fermi_level_above_the_conduction_band_bottom_eV": {"300 K": [-0.03, 0.04, 0.19, null], "600 K": [-0.13, -0.01, 0.18, null], "900 K": [-0.17, -0.08, 0.14, null]}, "conductivity_mass_in_electron_masses": {"300 K": [0.14, 0.16, 0.26, null], "600 K": [0.19, 0.2, 0.28, null], "900 K": [0.24, 0.25, 0.3, null]}, "seebeck_mass_in_electron_masses": {"300 K": [0.27, 0.29, 0.38, null], "600 K": [0.32, 0.33, 0.4, null], "900 K": [0.37, 0.37, 0.42, null]}, "highest_power_factor_over_relaxation_time_1e10_W_per_m_K2_s": {"300 K": 4.1, "600 K": 11, "900 K": 21}, "doping_at_that_power_factor_per_cm3": {"300 K": 1e+19, "600 K": 5e+19, "900 K": 8e+20}, "seebeck_coefficient_at_that_power_factor_microvolt_per_K": {"300 K": -142, "600 K": -134, "900 K": -69}, "with_a_coefficient_of_at_least_100_microvolt_per_K": {"highest_power_factor_over_relaxation_time_1e10_W_per_m_K2_s": {"900 K": 20}, "doping_at_that_power_factor_per_cm3": {"900 K": 1e+20}, "seebeck_coefficient_at_that_power_factor_microvolt_per_K": {"900 K": -126}}, "gap_of_these_bands_eV": 0.38}, "ground_state": {"method": "r²SCAN+rVV10", "program": "dft", "energy_above_hull_meV_per_atom": 20, "magnetic_order": "none"}, "notes_on_the_results": {"notes": ["The bands are r²SCAN's, corrected by a fit to HSE06's own levels at 50 k-points. Near the edges the fit misses a point that is left out of it by about 4 meV, on average.", "The bands have a gap of 0.38 eV, against a gap of 0.19 eV in r²SCAN with spin–orbit coupling. HSE06 was made self-consistent on a thin k-mesh, which can widen a narrow gap by about 0.05 eV.", "Within 0.3 eV of their bottom, the conduction bands have minima at Γ (one valley, shared by 2 bands).", "The undoped crystal's own electrons and holes change the coefficient by 10 μV/K or more up to 10¹⁸ per cm³ at 600 K and up to 10¹⁹ at 900 K, and the second set's often at heavier doping and lower temperature too. Those values, of which some even have their sign reversed, hang on the gap, and on giving electrons and holes the same relaxation time.", "The undoped values hang on the gap, and the coefficient above all on the assumption that electrons and holes have the same relaxation time. At 300, 600 and 900 K the two sets disagree even in its sign, so the bands alone don't settle it. At 300 K they hold only for a perfect crystal, since a real one's defects can outnumber so few carriers.", "A null Seebeck coefficient at one doping is where the Fermi level would lie over 0.5 eV beyond the gap, which wasn't calculated.", "The highest power factor is sought among the dopings of 10¹⁷ to 10²¹ per cm³ that give the coefficient the carriers' own sign, and leave the Fermi level within 0.5 eV of the gap. At 900 K it is still rising at one of those limits. At 900 K its coefficient is under 100 μV/K in size, so the carriers' own conduction of heat would leave a poor thermoelectric.", "The remaining notes are on the crystal's structure and ground state.", "In r²SCAN+rVV10, a gap as narrow as this crystal's is often half the real one, or less."]}, "run_times": {"this_property": ["r²SCAN single point, 2 runs (10 atoms): 8 s (4×4×4 k-mesh) and 8 s (6×6×6 k-mesh) on 4 vCPUs (AMD EPYC).", "r²SCAN single point with band energies, 4 runs (10 atoms, 5×5×5 k-mesh): from 7 s (bands at 2 k-points) to 12 s (bands at 32 k-points) on 4 vCPUs (AMD EPYC), summing to 38 s.", "r²SCAN+SOC single point with band energies, 4 runs (10 atoms, 4×4×4 k-mesh): from 8 s (bands at 33 k-points) to 19 s (bands at 24 k-points) on 16 vCPUs, summing to 51 s.", "r²SCAN+SOC single point with band energies (10 atoms, 4×4×4 k-mesh, bands at 3 k-points): 20 s on 4 vCPUs (Intel Xeon).", "Gaussian-process model of a hybrid's correction to the bands, 3 runs: 1 s each on 4 vCPUs (Intel Xeon), summing to 3 s.", "HSE06+SOC single point with band energies, 2 runs (10 atoms, 16 k-points, light settings): 54 s (bands at 27 k-points) and 70 s (bands at 20 k-points) on 16 vCPUs.", "BoltzTraP2, band interpolation and Boltzmann transport (10 atoms, 11 bands, 87 irreducible k-points): 6 s on 4 vCPUs (Intel Xeon).", "BoltzTraP2, band interpolation and search for valleys (10 atoms, 11 bands, 87 irreducible k-points): 5 s on 4 vCPUs (Intel Xeon).", "Together these used 53 vCPU-minutes."]}}